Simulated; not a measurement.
{"formula": "Ba3Sc2NbO9", "space_group": "P-3m1", "property": "relaxed structure and formation energy", "method": {"name": "r²SCAN", "program": "dft", "known_error": "On oxides and halides in our tests, it missed measured formation enthalpies by 0.07 eV per atom and volumes by 1% on average. Its competing phases and elements may have used any of our builds. Put on one zero, their energies agreed within 0.13 meV per atom in nine of ten, but about one magnetic run in fifty ended in another state."}, "notes": ["A learned potential took the relaxation's first steps, and DFT finished it. No distortion of lower symmetry was looked for, except any that an order of spins or orbitals brings, so the crystal may be unstable against one.", "The hull is built from a list of measured and predicted phases of these elements, in the same method. Most of those were relaxed by a learned potential and then loosely by DFT, which in a few left the potential's cell as it was.", "In our tests the cohesive energies of 22 transition metals missed by 0.4 eV per atom on average, and a compound carries its elements' errors in proportion.", "The states at the Fermi level are averaged over about 0.1 eV.", "A label such as Ba1 counts that element's sites, in the structure's order.", "The formation energy is relative to bcc Ba, hcp Sc (ferromagnetic in r²SCAN, unlike the real metal; the moments lower that metal by about 40 meV per Sc atom), bcc Nb and O₂ molecules.", "Our list of phases has no other structure of this formula, so none was compared.", "r²SCAN can give a metal moments that are too large, or that the real one lacks, and can choose the wrong order."], "caution": "Some of these results are doubtful; see the notes after them.", "values": {"formation_energy_eV_per_atom": -3.3, "energy_above_hull_meV_per_atom": 32, "cohesive_energy_eV_per_atom": 6.38, "band_gap_eV": 0.0, "states_at_fermi_level_per_eV_per_atom": 0.29, "unenhanced_sommerfeld_coefficient_mJ_per_K2_per_mol_of_atoms": 0.69, "density_g_per_cm3": 5.76, "volume_Å3_per_atom": 14.2, "magnetic_order": "ferromagnetic", "kind_of_order_is_decided_in_this_method": false, "net_moment_μB_per_formula_unit": 1.0, "dimensions_of_bonding": 3, "is_polar": false, "nearest_neighbours_Å": {"Nb–O": 2.0, "Sc–O": 2.08, "Ba–O": 2.91}, "neighbours": {"Ba1": "12 O (6 at 2.92 and 6 at 2.95 Å) [BaO₁₂ cuboctahedron]", "Ba2": "12 O (3 at 2.91, 6 at 2.92 and 3 at 2.94 Å) [BaO₁₂ cuboctahedron]", "Sc": "6 O (3 at 2.08 and 3 at 2.14 Å) [ScO₆ octahedron]", "Nb": "6 O at 2.00 Å [NbO₆ octahedron]", "O1": "2 Sc at 2.08 Å (180° apart) and 4 Ba (2 at 2.91 and 2 at 2.92 Å)", "O2": "1 Nb at 2.00 Å, 1 Sc at 2.14 Å (Nb–O–Sc 180°) and 4 Ba (2 at 2.92, 1 at 2.94 and 1 at 2.95 Å)"}, "shortest_distances_of_other_pairs_Å": {"Ba–Sc": 3.57, "Ba–Nb": 3.59}, "lowest_mixture_of_other_formulas": [{"formula": "Ba2ScNbO6", "space_group": "Fm-3m", "share_of_atoms": 0.667, "formation_energy_eV_per_atom": -3.423, "structure_is_from": "the Materials Project"}, {"formula": "BaSc2O4", "space_group": "C2/c", "share_of_atoms": 0.233, "formation_energy_eV_per_atom": -3.602, "structure_is_from": "the Materials Project"}, {"formula": "BaO2", "space_group": "I4/mmm", "share_of_atoms": 0.1, "formation_energy_eV_per_atom": -2.087, "structure_is_from": "the Materials Project"}], "energy_above_that_mixture_meV_per_atom": 32}, "structure": {"cell": {"a": 5.844, "c": 7.2}, "sites": [["Ba", "1a", 0, 0, 0], ["Ba", "2d", "1/3", "2/3", 0.33], ["Sc", "2d", "1/3", "2/3", 0.8316], ["Nb", "1b", 0, 0, 0.5], ["O", "3e", 0.5, 0, 0], ["O", "6i", 0.1614, 0.8386, 0.6594]], "relaxed_in": "r²SCAN", "before_relaxation": {"source": "a calculated one from the Alexandria database", "space_group": "P-3m1", "cell": {"a": 5.916, "c": 7.269}, "sites": [["Ba", "1a", 0, 0, 0], ["Ba", "2d", "1/3", "2/3", 0.3294], ["Sc", "2d", "1/3", "2/3", 0.8349], ["Nb", "1b", 0, 0, 0.5], ["O", "3e", 0.5, 0, 0], ["O", "6i", 0.1619, 0.8381, 0.6603]]}}, "notes_on_the_results": {"notes": ["Through its 12 O, Ba1 shares faces with 6 Ba, 6 Sc and 2 Nb, and corners with 12 Ba. Through its 12 O, Ba2 shares faces with 6 Ba, 5 Sc and 3 Nb, and corners with 12 Ba. Through its 6 O, Sc shares faces with 8 Ba, and corners with 3 Sc (Sc–O–Sc 180°) and 3 Nb. Through its 6 O, Nb shares faces with 8 Ba, and corners with 6 Sc.", "The magnetic order is undecided, since the lowest states are too close to rank with confidence.", "Its Fermi level lies about 0.2 eV below a gap of about 3.3 eV, with 1 hole between them for every 15 atoms. The crystal's carriers and moments are those of holes in its anions' p bands. A functional without exact exchange spreads such holes too far, and so can a hybrid on the same symmetric structure. A real crystal would probably trap them, on single anions or in bonds between two, and not be a magnetic metal."]}, "run_times": {"relaxation_and_ground_state": ["The learned potential PET-MAD, first guess at the structure, which DFT may not use (15 atoms): 15 s on 4 vCPUs (AMD EPYC).", "r²SCAN single point, 3 runs (15 atoms): from 10 s (144 k-points, light settings) to 15 s (144 k-points, spin-polarised, light settings) on 4 vCPUs (AMD EPYC), summing to 37 s.", "r²SCAN single point, 9 runs (spin-polarised): from 10 s to 59 s (both of those: 30 atoms, 72 k-points, light settings) on 16 vCPUs (AMD EPYC), summing to 3.7 min.", "r²SCAN relaxation (15 atoms, 243 k-points, spin-polarised, 6 steps): 18 s on 16 vCPUs (AMD EPYC).", "r²SCAN single point with band energies, 2 runs (15 atoms, 486 k-points, spin-polarised): 15 s (bands at 18 k-points) and 22 s (bands at 117 k-points) on 16 vCPUs (AMD EPYC).", "Together these used 78 vCPU-minutes."]}}